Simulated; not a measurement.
{"formula": "NaAlP", "space_group": "C2/m", "property": "effective masses", "method": {"name": "r²SCAN without spin–orbit coupling or phonons, as the bare bands' conductivity masses, averaged over each edge's carriers at 300 K", "program": "The DFT code and BoltzTraP2 26.3.1", "known_error": "In our tests against HSE06 with spin–orbit coupling, r²SCAN's mean masses were 8% off for the electrons of 12 semiconductors and 13% off for the holes of nine, which were mostly too light."}, "notes": ["A carrier's mass is the harmonic mean over directions.", "The distance to the next band is the least at one k-point, among the states within 0.1 eV of the edge.", "Coordinates of k are in the reciprocal axes of the conventional cell."], "values": {"electron_mass_mₑ": 0.44, "electron_masses_by_direction_mₑ": {"along a": 0.25, "along b": 0.37, "normal to the ab plane": 6.4}, "electron_density_of_states_mass_mₑ": 0.97, "effective_density_of_conduction_states_at_300_K_per_cm3": 2.4e+19, "conduction_bottom_at": "near k = (0, 0, 0.13)", "distance_to_the_next_conduction_band_eV": 0.95, "hole_mass_mₑ": 0.78, "hole_masses_by_direction_mₑ": {"at 9° from [10−1]": 0.43, "along b": 1.2, "at 9° from [101]": 1.4}, "hole_density_of_states_mass_mₑ": 1.3, "effective_density_of_valence_states_at_300_K_per_cm3": 3.8e+19, "valence_top_at": "near k = (1, 0.09, 0)", "distance_to_the_next_valence_band_eV": 1.26}, "structure": {"cell": {"a": 9.658, "b": 3.863, "c": 7.054, "beta": 100.74}, "sites": [["Na", "4i", 0.1238, 0, 0.345], ["Al", "4i", 0.3746, 0, 0.0499], ["P", "4i", 0.1792, 0, 0.7698]], "relaxed_in": "r²SCAN", "starting_structure": "a calculated one from the Alexandria database"}, "ground_state": {"method": "r²SCAN", "program": "dft", "energy_above_hull_meV_per_atom": 12, "magnetic_order": "none"}, "notes_on_the_results": {"notes": ["The remaining notes are on the crystal's structure and ground state.", "At its size, the gap in r²SCAN is typically 20 to 40% too narrow, by our tests, and can be under half the real one."]}, "run_times": {"this_property": ["r²SCAN single point with band energies, 2 runs (6 atoms, 192 k-points): 6 s (bands at 2 k-points) and 8 s (bands at 128 k-points) on 4 vCPUs (Intel Xeon).", "r²SCAN single point with band energies, 4 runs (6 atoms, 192 k-points): from 4 s (bands at 288 k-points) to 7 s (bands at 320 k-points) on 16 vCPUs (AMD EPYC), summing to 21 s.", "BoltzTraP2, band interpolation and Boltzmann transport (6 atoms, 2 bands, 625 irreducible k-points): 11 s on 4 vCPUs (AMD EPYC).", "Together these used 7.3 vCPU-minutes."]}}